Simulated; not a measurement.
{"formula": "AuInZrTe3", "space_group": "Cmcm", "property": "plasma frequency and Fermi velocity", "method": {"name": "r²SCAN+rVV10", "program": "The DFT code and BoltzTraP2 26.3.1", "known_error": "In our tests on 28 metals, its plasma frequencies missed the measured ones by 13% in the median and were mostly too high, most of all in the magnets Fe and FeSn, at 1.7 and 2.6 times the measured."}, "notes": ["BoltzTraP2 interpolated the bands from 5460 irreducible k-points. The sums over the Fermi surface are at 300 K, without spin–orbit coupling. The plasma frequency is Drude's, unscreened. All electrons are taken to have one mean free path λ, which isn't calculated. Correlations that make electrons heavier are left out."], "caution": "Some of these results are doubtful; see the notes after them.", "values": {"plasma_frequency_eV": 0.89, "rms_fermi_velocity_1e5_m_per_s": 2.74, "resistivity_times_mean_free_path_1e-16_ohm_m2": 191, "lowest_plasma_frequency_eV": 0.43, "highest_plasma_frequency_eV": 1.25, "resistivity_times_mean_free_path_along_best_axis_1e-16_ohm_m2": 103, "resistivity_times_mean_free_path_along_worst_axis_1e-16_ohm_m2": 713}, "structure": {"cell": {"a": 4.094, "b": 14.965, "c": 10.829}, "sites": [["Au", "4c", 0, 0.4626, 0.25], ["In", "4c", 0, 0.767, 0.25], ["Zr", "4a", 0, 0, 0], ["Te", "4c", 0, 0.0849, 0.25], ["Te", "8f", 0, 0.3606, 0.0429]], "relaxed_in": "r²SCAN+rVV10", "starting_structure": "a calculated one from the Open Quantum Materials Database"}, "ground_state": {"method": "r²SCAN+rVV10", "program": "dft", "energy_above_hull_meV_per_atom": 106, "magnetic_order": "none"}, "notes_on_the_results": {"notes": ["The plasma frequency is 1.25 eV along a, 0.80 along c and 0.43 along b, with a root mean square of 0.89. On their own k-mesh, these sums have 0.11 states per eV and atom at the Fermi level.", "The resistivity times λ is 103 × 10⁻¹⁶ Ω m² along a, 215 along c and 713 along b, with a harmonic mean of 191.", "In this method it has few carriers, whose number rests on a slight overlap of the bands, so these figures are only rough.", "The remaining notes are on the crystal's structure and ground state.", "The ground state's bands, in r²SCAN+rVV10, touch or overlap only slightly, and that functional can close a real gap."]}, "run_times": {"this_property": ["r²SCAN+rVV10 single point with band energies, 16 runs (12 atoms, 144 k-points): from 14 s (bands at 66 k-points) to 73 s (bands at 1,092 k-points) on 16 vCPUs (AMD EPYC), summing to 11 min.", "BoltzTraP2, band interpolation and Boltzmann transport, 5 runs (12 atoms): from 3 s (5 bands, 66 irreducible k-points) to 23 s (6 bands, 2,024 irreducible k-points) on 4 vCPUs (AMD EPYC), summing to 37 s.", "BoltzTraP2, band interpolation and Boltzmann transport (12 atoms, 6 bands, 5,460 irreducible k-points): 2.3 min on 32 vCPUs (Intel Xeon).", "Together these used 4.3 vCPU-hours."]}}